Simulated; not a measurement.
{"formula": "Y5Ru2Rh", "space_group": "I4/mcm", "property": "orbital make-up of the electronic states", "method": {"name": "r²SCAN, with Löwdin's projections of the states", "program": "our DFT code", "known_error": "In our tests on 61 crystals, our DFT code and VASP agreed within 0.05 eV on a centre and 1 point on a share nine times in ten, but another choice of orbitals often changes a share by 10 to 60% of itself, and typically moves a centre by 0.1 eV, or by 0.3 for an early metal's d and 0.7 for a metal's p."}, "notes": ["Our DFT code projects the states on free atoms' orbitals, made orthogonal by Löwdin's method, and our own script averages over energy, so counts and shares are approximate.", "A shell's centre is the mean energy of the middle 80% of its filled states, over all its element's atoms, and its marks are the means around their 10% and 90% points. Its count includes its share of the bonds, so a formally empty shell has one too.", "Energies are from the Fermi level, and states are counted down to −12 eV, or −17 for Y 4d. A shell may have gaps between its marks, so its centre is a mean and needn't be a level. Weight in a distant band can pull a mark far out, and the centre too.", "Densities of states are of both spins, and are converged to about 5%, except beside narrow peaks and in dips. Those at the Fermi level are averaged over about 0.1 eV, so beside a steep edge they take in its tail.", "The rest of the states lies in shells that aren't named, such as most elements' outer s, or in no orbital, as between the atoms. Most metals' empty p shells aren't projected on, so their neighbours' counts and shares take in part of that weight.", "The d shell of Y is wide enough to take in part of the neighbours' states, so its weight in the filled states and at the Fermi level can be too high."], "values": {"filled_shells": {"Y 4d": {"electrons_per_atom": 1.9, "centre_eV": -1.89, "lower_mark_eV": -3.2, "upper_mark_eV": -0.4}, "Ru 4d": {"electrons_per_atom": 7.6, "centre_eV": -2.03, "lower_mark_eV": -3.3, "upper_mark_eV": -0.6}, "Rh 4d": {"electrons_per_atom": 8.5, "centre_eV": -2.19, "lower_mark_eV": -2.8, "upper_mark_eV": -1.5}}, "states_at_the_fermi_level_per_eV_per_atom": 0.53, "mean_states_per_eV_per_atom_in_ranges_from_the_fermi_level": {"−1.5 to 0 eV": 0.85, "−0.3 to 0 eV": 0.61, "0 to 0.3 eV": 0.88, "0 to 1.5 eV": 1.01}, "shares_at_the_fermi_level_percent": {"Y 4d": 59, "Ru 4d": 20, "Rh 4d": 3, "the rest": 18}, "states_at_the_fermi_level_per_eV_per_atom_of_its_element": {"Y 4d": 0.5, "Ru 4d": 0.42, "Rh 4d": 0.15}}, "structure": {"cell": {"a": 7.282, "c": 14.311}, "sites": [["Y", "4c", 0, 0, 0], ["Y", "16l", 0.1775, 0.6775, 0.1425], ["Ru", "8h", 0.3799, 0.8799, 0], ["Rh", "4a", 0, 0, 0.25]], "relaxed_in": "r²SCAN", "starting_structure": "a calculated one from the Alexandria database"}, "ground_state": {"method": "r²SCAN", "program": "our DFT code", "energy_above_hull_meV_per_atom": 42, "magnetic_order": "none"}, "notes_on_the_results": {"notes": ["Within 1.5 eV of the Fermi level the density of states, per eV and atom and averaged over about 0.1 eV, is highest (1.41) at the upper end of that range. Within 1.5 eV of the Fermi level it is lowest (0.48) at −0.05 eV."]}, "run_times": {"this_property": ["Our DFT code, r²SCAN single point with density of states (16 atoms, 6×6×6 k-mesh, 10×10×10 k-mesh for the density of states): 32 s on 16 vCPUs (AMD EPYC)."]}}